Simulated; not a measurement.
{"material": "Al(001) on B-ended ReB₂(0001) (rhenium diboride structure)", "family": "metal films on borides", "design": {"metal": "Al(001)", "substrate": "ReB2(0001):B"}, "interface": "Al(001) on B-ended ReB₂(0001) (rhenium diboride structure)", "metal_structure": "fcc", "model": "A clean film on a clean face, at 0 K. It is strained to a common cell with at least six of its atoms to a layer, and never to a smaller one or a multiple of that, even where the two lattices match, so it usually meets the face at many different sites. The work of adhesion is the work to part them, or twice the metal's surface energy if that is less. The contact angle follows from it by the Young–Dupré equation.", "method": "r²SCAN+rVV10 with PAW at 450 eV, in the DFT code. The learned potential PET-MAD searched for the face's reconstruction and the film's placing, and DFT relaxed the lowest that it found, with the ceramic's lower half held and the film's outer layers rigid. There is no dipole correction. Each material's crystal and surface energy, and an insulator's band edges, were calculated once beforehand, and aren't among this design's timed runs.", "check_against_measurements": {"summary": "The work of adhesion was compared with published wetting, mostly read at second hand (Samsonov 1973, Passerone 2006 and 2007, and others). Nearly all is of liquid drops, whose works were divided by 0.78, the median ratio of the liquids' measured tensions to the calculated surface energies. On 18 pairs, changes were 1.21 J/m² off, against 1.36 for predicting none. All 18 were calculated to wet fully, though 13 were measured at over 90°, perhaps on oxidised faces. Each value is then twice the metal's surface energy, whatever the substrate. With one disputed pair, Cu on TiB₂, the method is no better than predicting no change. The height is unchecked. Those pairs are all on TiB₂, ZrB₂ and HfB₂, so the other borides are unchecked, as are films of Sb, Bi and compounds.", "properties": {"work of adhesion": {"bar": "missed, with an error in a change of 1.21 J/m² where at most 0.45 was allowed, and 55% of signs right where 80% were needed", "least_change_taken_as_resolved": "1.3 J/m²"}}}, "warnings": ["This face's ending names its highest atoms, or an ionic crystal's highest cation, which needn't make up its whole outer plane."], "work_of_adhesion_J_per_m2": 2.14, "work_to_part_J_per_m2": 2.14, "work_to_part_before_sides_relax_J_per_m2": 2.34, "work_to_part_by_PET_MAD_J_per_m2": 1.74, "given_back_as_sides_relax_J_per_m2": {"film": 0.08, "ceramic": 0.12}, "contact_angle_degrees": 38, "metal_surface_energy_J_per_m2": 1.2, "ceramic_surface_energy_mean_of_both_faces_J_per_m2": 4.27, "first_layer_above_highest_ceramic_atom_angstrom": 1.78, "first_layer_to_nearest_ceramic_atom": {"Al–Re": {"least_angstrom": 3.41, "mean_angstrom": 3.8, "film_atoms": 11, "film_atoms_near_the_least": 3, "near_means_within_angstrom": 0.35}, "Al–B": {"least_angstrom": 2.13, "mean_angstrom": 2.18, "film_atoms": 11, "film_atoms_near_the_least": 11, "near_means_within_angstrom": 0.35}}, "in_the_top_angstrom_of_a_cell_of_the_bare_face": "2 B", "area_angstrom2": 87.2, "film_principal_strains": [0.0271, -0.0297], "angle_as_laid_between_film_shortest_in_plane_bond_and_face_shortest_repeat_degrees": 13.9, "k_mesh": [3, 3, 1], "crystals": ["ReB₂ is indexed in P63/mmc, with a = 2.897 Å, c = 7.457 Å, as DFT relaxed it. It started from the Crystallography Open Database's entry 2310090, which PET-MAD relaxed first."], "structure_relaxed_by_PET_MAD": {"cell_angstrom": [[-8.692, 0.0, 0.0], [-2.897, -10.036, 0.0], [0.0, 0.0, 31.713]], "elements": ["Re", "Re", "Re", "Re", "Re", "Re", "Re", "Re", "Re", "Re", "Re", "Re", "B", "B", "B", "B", "B", "B", "B", "B", "B", "B", "B", "B", "B", "B", "B", "B", "B", "B", "B", "B", "B", "B", "B", "B", "Re", "Re", "Re", "Re", "Re", "Re", "Re", "Re", "Re", "Re", "Re", "Re", "B", "B", "B", "B", "B", "B", "B", "B", "B", "B", "B", "B", "B", "B", "B", "B", "B", "B", "B", "B", "B", "B", "B", "B", "Re", "Re", "Re", "Re", "Re", "Re", "Re", "Re", "Re", "Re", "Re", "Re", "B", "B", "B", "B", "B", "B", "B", "B", "B", "B", "B", "B", "B", "B", "B", "B", "B", "B", "B", "B", "B", "B", "B", "B", "Re", "Re", "Re", "Re", "Re", "Re", "Re", "Re", "Re", "Re", "Re", "Re", "B", "B", "B", "B", "B", "B", "B", "B", "B", "B", "B", "B", "B", "B", "B", "B", "B", "B", "B", "B", "B", "B", "B", "B", "Al", "Al", "Al", "Al", "Al", "Al", "Al", "Al", "Al", "Al", "Al", "Al", "Al", "Al", "Al", "Al", "Al", "Al", "Al", "Al", "Al", "Al", "Al", "Al", "Al", "Al", "Al", "Al", "Al", "Al", "Al", "Al", "Al", "Al", "Al", "Al", "Al", "Al", "Al", "Al", "Al", "Al", "Al", "Al"], "positions_angstrom": [[-5.795, -6.691, 5.5], [-8.692, -6.691, 5.5], [-2.897, -6.691, 5.5], [-4.346, -4.182, 5.5], [-7.243, -4.182, 5.5], [-1.449, -4.182, 5.5], [-2.897, -1.673, 5.5], [-5.795, -1.673, 5.5], [-8.692, -1.673, 5.5], [-4.346, -9.2, 5.5], [-7.243, -9.2, 5.5], [-10.14, -9.2, 5.5], [-7.243, -5.854, 6.897], [-10.14, -5.854, 6.897], [-4.346, -5.854, 6.897], [-5.794, -3.345, 6.897], [-8.692, -3.345, 6.897], [-2.897, -3.345, 6.897], [-4.346, -0.836, 6.897], [-7.243, -0.836, 6.897], [-1.449, -0.836, 6.897], [-5.794, -8.364, 6.897], [-8.692, -8.364, 6.897], [-2.897, -8.364, 6.897], [-5.795, -6.691, 7.626], [-8.692, -6.691, 7.626], [-2.897, -6.691, 7.626], [-4.346, -4.182, 7.626], [-7.243, -4.182, 7.626], [-1.449, -4.182, 7.626], [-2.897, -1.673, 7.626], [-5.795, -1.673, 7.626], [-8.692, -1.673, 7.626], [-4.346, -9.2, 7.626], [-7.243, -9.2, 7.626], [-10.14, -9.2, 7.626], [-7.243, -5.854, 9.138], [-10.14, -5.854, 9.138], [-4.346, -5.854, 9.138], [-5.794, -3.345, 9.138], [-8.692, -3.345, 9.138], [-2.897, -3.345, 9.138], [-4.346, -0.836, 9.138], [-7.243, -0.836, 9.138], [-1.449, -0.836, 9.138], [-5.794, -8.364, 9.138], [-8.692, -8.364, 9.138], [-2.897, -8.364, 9.138], [-5.794, -6.691, 10.646], [-8.692, -6.691, 10.646], [-2.897, -6.691, 10.646], [-4.346, -4.182, 10.646], [-7.243, -4.182, 10.646], [-1.449, -4.182, 10.646], [-2.897, -1.673, 10.646], [-5.794, -1.673, 10.646], [-8.692, -1.673, 10.646], [-4.346, -9.2, 10.646], [-7.243, -9.2, 10.646], [-10.14, -9.2, 10.646], [-7.243, -5.854, 11.371], [-10.14, -5.854, 11.371], [-4.346, -5.854, 11.371], [-5.794, -3.345, 11.371], [-8.692, -3.345, 11.371], [-2.897, -3.345, 11.371], [-4.346, -0.836, 11.371], [-7.243, -0.836, 11.371], [-1.449, -0.836, 11.371], [-5.794, -8.364, 11.371], [-8.692, -8.364, 11.371], [-2.897, -8.364, 11.371], [-5.793, -6.691, 12.886], [-8.69, -6.692, 12.888], [-2.895, -6.692, 12.888], [-4.344, -4.182, 12.891], [-7.241, -4.182, 12.89], [-1.446, -4.183, 12.889], [-2.896, -1.674, 12.887], [-5.793, -1.674, 12.892], [-8.689, -1.674, 12.89], [-4.343, -9.201, 12.885], [-7.242, -9.201, 12.886], [-10.139, -9.201, 12.889], [-7.243, -5.856, 14.387], [-10.139, -5.857, 14.386], [-4.344, -5.857, 14.386], [-5.794, -3.348, 14.391], [-8.691, -3.348, 14.391], [-2.895, -3.348, 14.388], [-4.345, -0.839, 14.387], [-7.243, -0.838, 14.392], [-1.448, -0.839, 14.384], [-5.794, -8.365, 14.38], [-8.692, -8.366, 14.387], [-2.895, -8.364, 14.385], [-5.794, -6.692, 15.098], [-8.688, -6.695, 15.101], [-2.895, -6.693, 15.1], [-4.341, -4.187, 15.103], [-7.246, -4.186, 15.106], [-1.444, -4.187, 15.101], [-2.897, -1.674, 15.096], [-5.791, -1.675, 15.106], [-8.692, -1.676, 15.107], [-4.343, -9.201, 15.095], [-7.244, -9.201, 15.099], [-10.14, -9.199, 15.105], [-7.236, -5.859, 16.592], [-10.13, -5.864, 16.594], [-4.347, -5.862, 16.592], [-5.8, -3.349, 16.6], [-8.684, -3.348, 16.603], [-2.884, -3.346, 16.597], [-4.342, -0.833, 16.593], [-7.25, -0.829, 16.604], [-1.453, -0.832, 16.585], [-5.796, -8.363, 16.575], [-8.686, -8.372, 16.593], [-2.896, -8.364, 16.59], [-7.249, -7.526, 18.3], [-10.141, -7.535, 18.391], [-4.345, -7.538, 18.356], [-5.774, -5.025, 18.319], [-8.686, -5.028, 18.386], [-2.897, -5.02, 18.333], [-4.342, -2.518, 18.286], [-7.24, -2.513, 18.264], [-1.453, -2.508, 18.385], [-5.788, -10.034, 18.347], [-8.679, -10.055, 18.298], [-11.589, -10.043, 18.273], [-8.693, -6.697, 18.22], [-2.901, -6.693, 18.22], [-5.802, -6.697, 18.301], [-7.234, -4.193, 18.345], [-1.443, -4.188, 18.202], [-4.336, -4.188, 18.198], [-5.781, -1.687, 18.247], [-8.69, -1.679, 18.289], [-2.904, -1.667, 18.241], [-7.242, -9.195, 18.305], [-10.133, -9.211, 18.338], [-4.341, -9.206, 18.224], [-13.684, -11.124, 20.189], [-11.111, -10.102, 20.352], [-8.514, -9.2, 20.272], [-14.493, -8.335, 19.981], [-15.601, -14.653, 20.284], [-12.935, -13.829, 20.303], [-10.356, -12.852, 20.351], [-16.41, -11.921, 20.297], [-11.833, -7.341, 20.275], [-12.13, -16.515, 20.306], [-18.252, -15.56, 20.222], [-15.426, -10.123, 22.123], [-12.862, -9.172, 22.129], [-10.173, -8.286, 22.228], [-7.485, -7.411, 22.113], [-17.292, -13.764, 22.175], [-14.653, -12.854, 22.162], [-12.044, -11.93, 22.222], [-9.388, -11.018, 22.201], [-16.507, -16.498, 22.14], [-13.863, -15.597, 22.193], [-11.22, -14.692, 22.225], [-13.728, -11.027, 24.218], [-11.094, -10.115, 24.218], [-8.46, -9.202, 24.218], [-14.518, -8.29, 24.218], [-15.571, -14.677, 24.218], [-12.938, -13.764, 24.218], [-10.304, -12.852, 24.218], [-16.362, -11.939, 24.218], [-11.884, -7.377, 24.218], [-12.147, -16.501, 24.218], [-18.205, -15.589, 24.218], [-15.44, -10.115, 26.213], [-12.806, -9.202, 26.213], [-10.172, -8.29, 26.213], [-7.538, -7.377, 26.213], [-17.283, -13.764, 26.213], [-14.65, -12.852, 26.213], [-12.016, -11.939, 26.213], [-9.382, -11.027, 26.213], [-16.493, -16.501, 26.213], [-13.859, -15.589, 26.213], [-11.226, -14.677, 26.213]]}, "structure_relaxed_by_DFT": {"cell_angstrom": [[-8.692, 0.0, 0.0], [-2.897, -10.036, 0.0], [0.0, 0.0, 31.713]], "elements": ["Re", "Re", "Re", "Re", "Re", "Re", "Re", "Re", "Re", "Re", "Re", "Re", "B", "B", "B", "B", "B", "B", "B", "B", "B", "B", "B", "B", "B", "B", "B", "B", "B", "B", "B", "B", "B", "B", "B", "B", "Re", "Re", "Re", "Re", "Re", "Re", "Re", "Re", "Re", "Re", "Re", "Re", "B", "B", "B", "B", "B", "B", "B", "B", "B", "B", "B", "B", "B", "B", "B", "B", "B", "B", "B", "B", "B", "B", "B", "B", "Re", "Re", "Re", "Re", "Re", "Re", "Re", "Re", "Re", "Re", "Re", "Re", "B", "B", "B", "B", "B", "B", "B", "B", "B", "B", "B", "B", "B", "B", "B", "B", "B", "B", "B", "B", "B", "B", "B", "B", "Re", "Re", "Re", "Re", "Re", "Re", "Re", "Re", "Re", "Re", "Re", "Re", "B", "B", "B", "B", "B", "B", "B", "B", "B", "B", "B", "B", "B", "B", "B", "B", "B", "B", "B", "B", "B", "B", "B", "B", "Al", "Al", "Al", "Al", "Al", "Al", "Al", "Al", "Al", "Al", "Al", "Al", "Al", "Al", "Al", "Al", "Al", "Al", "Al", "Al", "Al", "Al", "Al", "Al", "Al", "Al", "Al", "Al", "Al", "Al", "Al", "Al", "Al", "Al", "Al", "Al", "Al", "Al", "Al", "Al", "Al", "Al", "Al", "Al"], "positions_angstrom": [[-5.795, -6.691, 5.5], [-8.692, -6.691, 5.5], [-2.897, -6.691, 5.5], [-4.346, -4.182, 5.5], [-7.243, -4.182, 5.5], [-1.449, -4.182, 5.5], [-2.897, -1.673, 5.5], [-5.795, -1.673, 5.5], [-8.692, -1.673, 5.5], [-4.346, -9.2, 5.5], [-7.243, -9.2, 5.5], [-10.14, -9.2, 5.5], [-7.243, -5.854, 6.897], [-10.14, -5.854, 6.897], [-4.346, -5.854, 6.897], [-5.794, -3.345, 6.897], [-8.692, -3.345, 6.897], [-2.897, -3.345, 6.897], [-4.346, -0.836, 6.897], [-7.243, -0.836, 6.897], [-1.449, -0.836, 6.897], [-5.794, -8.364, 6.897], [-8.692, -8.364, 6.897], [-2.897, -8.364, 6.897], [-5.795, -6.691, 7.626], [-8.692, -6.691, 7.626], [-2.897, -6.691, 7.626], [-4.346, -4.182, 7.626], [-7.243, -4.182, 7.626], [-1.449, -4.182, 7.626], [-2.897, -1.673, 7.626], [-5.795, -1.673, 7.626], [-8.692, -1.673, 7.626], [-4.346, -9.2, 7.626], [-7.243, -9.2, 7.626], [-10.14, -9.2, 7.626], [-7.243, -5.854, 9.138], [-10.14, -5.854, 9.138], [-4.346, -5.854, 9.138], [-5.794, -3.345, 9.138], [-8.692, -3.345, 9.138], [-2.897, -3.345, 9.138], [-4.346, -0.836, 9.138], [-7.243, -0.836, 9.138], [-1.449, -0.836, 9.138], [-5.794, -8.364, 9.138], [-8.692, -8.364, 9.138], [-2.897, -8.364, 9.138], [-5.794, -6.691, 10.646], [-8.692, -6.691, 10.646], [-2.897, -6.691, 10.646], [-4.346, -4.182, 10.646], [-7.243, -4.182, 10.646], [-1.449, -4.182, 10.646], [-2.897, -1.673, 10.646], [-5.794, -1.673, 10.646], [-8.692, -1.673, 10.646], [-4.346, -9.2, 10.646], [-7.243, -9.2, 10.646], [-10.14, -9.2, 10.646], [-7.243, -5.854, 11.371], [-10.14, -5.854, 11.371], [-4.346, -5.854, 11.371], [-5.794, -3.345, 11.371], [-8.692, -3.345, 11.371], [-2.897, -3.345, 11.371], [-4.346, -0.836, 11.371], [-7.243, -0.836, 11.371], [-1.449, -0.836, 11.371], [-5.794, -8.364, 11.371], [-8.692, -8.364, 11.371], [-2.897, -8.364, 11.371], [-5.793, -6.688, 12.864], [-8.69, -6.691, 12.865], [-2.894, -6.689, 12.863], [-4.343, -4.18, 12.864], [-7.242, -4.181, 12.865], [-1.446, -4.183, 12.864], [-2.897, -1.674, 12.863], [-5.793, -1.673, 12.866], [-8.692, -1.672, 12.865], [-4.346, -9.198, 12.863], [-7.243, -9.201, 12.864], [-10.139, -9.199, 12.865], [-7.241, -5.852, 14.377], [-10.135, -5.856, 14.378], [-4.342, -5.853, 14.378], [-5.791, -3.345, 14.382], [-8.689, -3.344, 14.377], [-2.892, -3.345, 14.378], [-4.345, -0.834, 14.38], [-7.243, -0.834, 14.383], [-1.448, -0.834, 14.373], [-5.795, -8.36, 14.372], [-8.692, -8.363, 14.378], [-2.895, -8.359, 14.377], [-5.795, -6.689, 15.077], [-8.688, -6.691, 15.071], [-2.89, -6.687, 15.072], [-4.336, -4.182, 15.071], [-7.247, -4.186, 15.078], [-1.443, -4.188, 15.067], [-2.894, -1.67, 15.068], [-5.79, -1.671, 15.073], [-8.696, -1.674, 15.078], [-4.347, -9.195, 15.07], [-7.242, -9.194, 15.075], [-10.139, -9.192, 15.077], [-7.24, -5.858, 16.58], [-10.123, -5.86, 16.579], [-4.347, -5.858, 16.577], [-5.798, -3.349, 16.582], [-8.683, -3.338, 16.58], [-2.871, -3.338, 16.576], [-4.343, -0.83, 16.582], [-7.252, -0.831, 16.585], [-1.452, -0.822, 16.569], [-5.8, -8.358, 16.567], [-8.686, -8.365, 16.577], [-2.904, -8.363, 16.572], [-7.245, -7.519, 18.311], [-10.136, -7.531, 18.416], [-4.344, -7.525, 18.362], [-5.758, -5.008, 18.314], [-8.674, -5.02, 18.447], [-2.87, -5.009, 18.35], [-4.34, -2.519, 18.252], [-7.249, -2.507, 18.202], [-1.447, -2.504, 18.398], [-5.794, -10.028, 18.362], [-8.688, -10.056, 18.274], [-11.597, -10.031, 18.216], [-8.7, -6.684, 18.168], [-2.898, -6.682, 18.175], [-5.802, -6.687, 18.288], [-7.23, -4.186, 18.325], [-1.422, -4.175, 18.134], [-4.312, -4.19, 18.121], [-5.778, -1.69, 18.212], [-8.693, -1.669, 18.306], [-2.898, -1.664, 18.208], [-7.248, -9.19, 18.301], [-10.14, -9.196, 18.319], [-4.357, -9.19, 18.193], [-13.707, -11.153, 20.196], [-11.118, -10.124, 20.3], [-8.501, -9.189, 20.254], [-14.474, -8.345, 19.979], [-15.638, -14.646, 20.225], [-12.97, -13.894, 20.252], [-10.366, -12.847, 20.295], [-16.427, -11.914, 20.26], [-11.819, -7.344, 20.247], [-12.112, -16.528, 20.27], [-18.249, -15.58, 20.206], [-15.433, -10.12, 22.133], [-12.853, -9.192, 22.15], [-10.182, -8.303, 22.221], [-7.5, -7.413, 22.142], [-17.303, -13.776, 22.174], [-14.672, -12.869, 22.162], [-12.048, -11.958, 22.215], [-9.392, -11.033, 22.201], [-16.511, -16.518, 22.135], [-13.884, -15.605, 22.191], [-11.233, -14.694, 22.212], [-13.739, -11.038, 24.169], [-11.105, -10.126, 24.169], [-8.471, -9.214, 24.169], [-14.529, -8.301, 24.169], [-15.582, -14.688, 24.169], [-12.949, -13.776, 24.169], [-10.315, -12.863, 24.169], [-16.373, -11.951, 24.169], [-11.895, -7.389, 24.169], [-12.158, -16.513, 24.169], [-18.216, -15.6, 24.169], [-15.451, -10.126, 26.163], [-12.817, -9.214, 26.163], [-10.183, -8.301, 26.163], [-7.549, -7.389, 26.163], [-17.295, -13.776, 26.163], [-14.661, -12.863, 26.163], [-12.027, -11.951, 26.163], [-9.393, -11.038, 26.163], [-16.504, -16.513, 26.163], [-13.871, -15.6, 26.163], [-11.237, -14.688, 26.163]]}, "notes_on_the_results": {"warnings": ["The ceramic's top, from which the height is taken, is at its highest B, and 0.20 Å above the bare face's. Of the atoms in its outer 1 Å, 10 of 24 B have risen by 0.11 to 0.20 Å. The rest have kept their heights within 0.1 Å."]}, "run_times": ["search of a film's placings with PET-MAD (188 atoms): 108 s on 16 vCPUs (AMD EPYC).", "r²SCAN+rVV10 relaxation of a slab, 5 runs (44 to 188 atoms): 36 to 756 s each on 16 vCPUs (Intel Xeon)."]}